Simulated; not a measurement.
{"material": "amorphous SiO₂/largely crystalline HfO₂ with an oxide layer of 75% Zr and 25% Ge", "family": "dipole layers between amorphous silica and largely crystalline hafnia", "design": {"dopant": "Zr", "codopant": "Ge", "share": 25}, "added_cations_1e14_per_cm2": {"Ge": 1.81, "Zr": 5.44}, "method": "Learned potentials made this structure. NEP89 quenched the two films, and PET-MAD relaxed them, and then, with every mass set to 25 u, melted the middle of the stack at 5000 K, held it at 3200 K for 4.5 ps, cooled it to 1400 K in 9 ps and then to 100 K, and relaxed it. r²SCAN at 500 eV (PAW, Γ point, dipole correction) then relaxed it for up to 12 steps, towards 0.12 eV/Å. Atoms tagged 0 stayed where the potentials put them, and those tagged 2 moved as one body. The undoped stacks' and crystalline oxides' values were calculated beforehand in the DFT code, with the same PAW files. A threshold shift is the vacuum step of a blank, which is the same stack with a layer of HfO₂, less this stack's.", "check_against_measurements": "This method missed its check: for six elements, differences between mean shifts were 0.32 V off, where 0.25 was allowed and predicting no change gives 0.44. That supports a large change's direction, and not its size. The other quantities are unchecked. No measured shift was compared for Ge. No measured shift was compared for Zr.", "limits": "There is no silicon channel, gate metal or fixed charge, and the layer was put at the interface by hand. The potentials have no explicit long-range electrostatics. PET-MAD's energies favour large dipoles more than r²SCAN's do, so it probably exaggerates differences between layers. The slab's free faces can set its gap. The melt's height is fixed by an assumed volume for each oxide, which the added thickness mostly repeats.", "note": "This is one small glass. Its step scatters from glass to glass by 0.6 to 1.2 V, depending on the layer, so only the mean of many is a prediction. A state's shares are as the DFT code divides it among the atoms, and another division would give other shares.", "zero_of_the_shifts": "The blank only adds HfO₂ to HfO₂, which should shift nothing, yet its vacuum step lies 0.26 ± 0.05 V from that of the stack with no layer, for an unknown cause. So the zero of these shifts is unsure by about that much, and those from the blank were mostly more negative than the measured ones. This layer's mean shift is negative from the blank and positive from the stack with no layer, so the calculation doesn't show which way it moves a threshold.", "threshold_shift_of_all_cells_V": {"mean": -0.097, "standard_error": 0.07, "cells": 127, "mean_from_the_stack_with_no_layer": 0.168}, "r2SCAN": {"vacuum_step_hafnia_less_silica_eV": -0.552, "slab_gap_eV": 3.744, "highest_filled_state_shares": {"O": 0.95, "Si": 0.0, "Hf": 0.05, "Zr": 0.0, "Ge": 0.0}, "lowest_empty_state_shares": {"O": 0.53, "Si": 0.04, "Hf": 0.02, "Zr": 0.1, "Ge": 0.31}, "threshold_shift_V": -0.714, "largest_force_left_eV_per_angstrom": 0.076, "dopants": {"Ge": {"effective_coordination_number": 4.07, "oxygen_bond_angstrom": 1.775, "share_of_its_oxygens_on_Si": 0.5, "share_of_its_oxygens_on_Hf": 0.12}, "Zr": {"effective_coordination_number": 5.11, "oxygen_bond_angstrom": 2.08, "share_of_its_oxygens_on_Si": 0.58, "share_of_its_oxygens_on_Hf": 0.21}}, "Si_O_Si_bridges": 40, "oxygens_on_one_Si": 16, "O_O_bonds": 0}, "structure_from_the_learned_potentials": {"cell_angstrom": [10.5, 10.5, 29.0], "elements": "O O Si O O O O O O Si Si O Si Si Si O O O Si O O O Si O O O Si Si O O Si O O O Si O Si O O Si O O O O O Si O Si O Si Si O O Si Si Si O O O O O Si O O O O Si Si O O O O Hf O O Hf Hf O O Hf O O O Hf O O O O O O O O O Hf O O O Hf Hf O O Hf O Hf O O Hf O Hf O Hf O O O Hf O Hf Hf O O O O O Hf Hf O Hf Hf Hf Hf O O O O O O Hf O O O O Hf O O O O Zr O O Ge O O O Ge Zr Zr O Zr Zr O O O O O Zr O O O", "tags": "011110111000001011111011111000010110111000100010011000110110111011010101211221211111222112112222112221111222212121111222221121121111112211222222111111111111111111111111", "positions_angstrom": [[4.499, 5.243, 8.005], [2.134, 2.618, 9.479], [7.298, 4.955, 12.368], [5.702, 9.199, 16.377], [0.834, 1.251, 13.758], [5.368, 9.921, 7.835], [8.257, 1.397, 13.324], [0.138, 0.924, 10.959], [1.225, 9.074, 10.28], [0.792, 3.009, 8.656], [7.914, 2.068, 6.381], [8.447, 5.785, 8.514], [2.76, 0.124, 5.641], [0.438, 2.083, 5.871], [8.452, 6.36, 10.05], [2.792, 8.955, 5.227], [8.193, 5.061, 13.726], [4.912, 6.788, 10.075], [9.003, 6.22, 14.55], [2.194, 6.112, 14.664], [2.454, 0.101, 12.117], [0.823, 3.657, 5.486], [2.53, 8.112, 10.367], [5.699, 0.882, 9.827], [7.283, 7.465, 10.104], [8.078, 1.825, 10.84], [2.936, 3.218, 10.744], [3.788, 9.513, 8.028], [1.086, 4.467, 7.937], [6.609, 2.054, 5.376], [2.963, 7.455, 6.058], [2.497, 6.698, 9.546], [4.731, 3.863, 5.751], [6.663, 3.45, 12.474], [3.879, 5.792, 9.401], [4.02, 1.155, 5.222], [9.47, 8.017, 12.338], [7.382, 2.594, 18.127], [5.528, 8.781, 11.61], [8.201, 5.135, 7.057], [9.337, 1.757, 5.628], [6.716, 5.608, 6.488], [9.79, 3.118, 12.317], [8.079, 3.522, 7.085], [2.84, 0.066, 7.26], [6.01, 0.874, 8.251], [8.126, 5.053, 10.978], [5.057, 2.26, 5.908], [9.622, 5.495, 6.287], [9.661, 2.217, 10.957], [7.18, 1.918, 12.185], [3.342, 8.028, 7.535], [1.396, 0.926, 5.18], [5.08, 5.308, 6.476], [7.941, 1.158, 14.915], [1.112, 5.032, 15.275], [7.493, 1.018, 7.572], [1.924, 3.557, 11.96], [9.979, 6.984, 13.502], [1.676, 6.366, 6.075], [3.803, 4.478, 10.312], [6.012, 7.358, 11.083], [10.023, 3.078, 9.634], [4.261, 6.503, 5.678], [3.597, 9.296, 9.675], [7.973, 8.453, 12.807], [0.707, 5.04, 6.424], [0.972, 10.145, 11.509], [0.707, 1.94, 7.453], [3.83, 2.101, 11.531], [5.08, 1.998, 7.521], [5.968, 0.933, 12.496], [9.119, 4.752, 22.28], [5.534, 10.297, 20.016], [7.436, 5.067, 18.193], [3.868, 2.165, 23.386], [7.368, 2.166, 23.388], [4.252, 5.5, 17.883], [5.617, 6.114, 23.761], [2.05, 9.037, 18.507], [6.438, 1.672, 15.243], [5.69, 7.545, 19.924], [9.16, 7.562, 20.0], [9.163, 9.024, 18.569], [0.364, 8.889, 22.004], [9.12, 3.31, 23.81], [3.867, 8.888, 22.001], [3.883, 8.112, 18.23], [0.336, 10.316, 18.184], [3.872, 6.166, 21.802], [3.789, 1.484, 14.974], [2.098, 4.534, 16.497], [7.362, 8.887, 22.003], [9.112, 10.001, 22.288], [7.366, 6.168, 21.802], [9.113, 0.866, 23.76], [2.222, 5.044, 20.024], [0.378, 6.456, 19.687], [5.615, 10.004, 22.291], [7.372, 3.638, 21.994], [2.117, 3.307, 23.804], [0.329, 1.17, 19.675], [3.802, 2.873, 18.223], [5.699, 3.812, 18.432], [5.601, 2.308, 19.873], [0.368, 6.168, 21.801], [5.62, 4.754, 22.279], [5.616, 0.869, 23.767], [0.364, 7.411, 23.39], [9.095, 2.303, 19.984], [3.866, 7.412, 23.39], [7.493, 10.319, 18.236], [9.112, 8.556, 23.815], [5.59, 5.026, 20.105], [9.079, 3.764, 18.564], [2.125, 7.562, 19.932], [7.415, 6.412, 19.685], [0.366, 2.165, 23.384], [2.115, 6.112, 23.757], [3.87, 3.636, 21.992], [2.116, 0.866, 23.757], [0.364, 0.917, 21.801], [0.941, 3.662, 14.404], [7.344, 1.199, 19.671], [7.362, 7.412, 23.392], [9.075, 5.01, 20.187], [1.932, 3.75, 18.472], [2.115, 9.999, 22.285], [5.831, 8.981, 18.43], [3.933, 6.535, 19.652], [3.582, 0.125, 17.884], [0.292, 2.587, 18.128], [2.146, 10.257, 20.117], [0.376, 7.849, 18.125], [3.873, 0.917, 21.803], [2.115, 8.555, 23.813], [3.83, 1.27, 19.63], [4.683, 9.341, 14.021], [7.363, 0.918, 21.804], [0.368, 3.637, 21.99], [5.613, 8.559, 23.819], [2.119, 4.751, 22.279], [9.116, 6.114, 23.759], [5.618, 3.312, 23.805], [0.234, 5.055, 18.29], [9.152, 10.262, 20.178], [4.632, 0.073, 11.316], [9.612, 7.197, 10.886], [4.013, 3.833, 14.154], [5.083, 2.732, 15.023], [10.098, 5.542, 15.573], [6.241, 6.218, 12.286], [5.453, 3.921, 16.261], [10.124, 2.488, 13.938], [2.525, 2.21, 13.28], [3.985, 5.36, 15.846], [7.964, 10.09, 15.188], [6.767, 8.619, 14.489], [3.216, 7.884, 13.923], [10.496, 9.271, 12.467], [7.883, 7.147, 15.245], [7.491, 7.828, 18.163], [4.734, 6.863, 14.824], [2.874, 7.834, 11.93], [4.021, 10.144, 15.889], [2.527, 8.941, 15.53], [9.14, 2.192, 15.41], [2.056, 2.275, 19.941]]}, "structure_after_r2SCAN": {"cell_angstrom": [10.5, 10.5, 29.0], "elements": "O O Si O O O O O O Si Si O Si Si Si O O O Si O O O Si O O O Si Si O O Si O O O Si O Si O O Si O O O O O Si O Si O Si Si O O Si Si Si O O O O O Si O O O O Si Si O O O O Hf O O Hf Hf O O Hf O O O Hf O O O O O O O O O Hf O O O Hf Hf O O Hf O Hf O O Hf O Hf O Hf O O O Hf O Hf Hf O O O O O Hf Hf O Hf Hf Hf Hf O O O O O O Hf O O O O Hf O O O O Zr O O Ge O O O Ge Zr Zr O Zr Zr O O O O O Zr O O O", "tags": "011110111000001011111011111000010110111000100010011000110110111011010101211221211111222112112222112221111222212121111222221121121111112211222222111111111111111111111111", "positions_angstrom": [[4.499, 5.243, 8.005], [2.135, 2.616, 9.465], [7.256, 4.929, 12.333], [5.705, 9.079, 16.301], [0.746, 1.16, 13.693], [5.368, 9.921, 7.835], [8.205, 1.38, 13.313], [0.084, 0.888, 10.924], [1.192, 9.057, 10.251], [0.792, 3.009, 8.656], [7.914, 2.068, 6.381], [8.447, 5.785, 8.514], [2.76, 0.124, 5.641], [0.438, 2.083, 5.871], [8.445, 6.349, 10.041], [2.792, 8.955, 5.227], [8.133, 5.026, 13.698], [4.87, 6.811, 10.041], [8.992, 6.155, 14.512], [2.166, 5.985, 14.588], [2.407, 0.092, 12.079], [0.823, 3.657, 5.486], [2.499, 8.101, 10.337], [5.684, 0.877, 9.822], [7.265, 7.44, 10.081], [8.046, 1.793, 10.817], [2.924, 3.206, 10.745], [3.788, 9.513, 8.028], [1.086, 4.467, 7.937], [6.609, 2.054, 5.376], [2.963, 7.455, 6.058], [2.463, 6.688, 9.512], [4.731, 3.863, 5.751], [6.62, 3.427, 12.415], [3.851, 5.788, 9.391], [4.02, 1.155, 5.222], [9.458, 7.971, 12.317], [7.382, 2.443, 18.039], [5.524, 8.775, 11.562], [8.201, 5.135, 7.057], [9.337, 1.757, 5.628], [6.716, 5.608, 6.488], [9.743, 3.085, 12.295], [8.079, 3.522, 7.085], [2.84, 0.066, 7.26], [6.01, 0.874, 8.251], [8.113, 5.044, 10.964], [5.057, 2.26, 5.908], [9.622, 5.495, 6.287], [9.626, 2.194, 10.932], [7.141, 1.895, 12.156], [3.342, 8.028, 7.535], [1.396, 0.926, 5.18], [5.08, 5.308, 6.476], [7.897, 1.089, 14.905], [1.093, 4.922, 15.22], [7.493, 1.018, 7.572], [1.889, 3.506, 11.945], [9.963, 6.91, 13.453], [1.676, 6.366, 6.075], [3.772, 4.487, 10.324], [5.989, 7.344, 11.049], [10.013, 3.064, 9.621], [4.261, 6.503, 5.678], [3.568, 9.299, 9.663], [7.956, 8.382, 12.776], [0.707, 5.04, 6.424], [0.928, 10.12, 11.488], [0.707, 1.94, 7.453], [3.809, 2.072, 11.505], [5.08, 1.998, 7.521], [5.933, 0.907, 12.492], [9.13, 4.623, 22.19], [5.54, 10.165, 19.933], [7.436, 4.92, 18.107], [3.878, 2.036, 23.296], [7.378, 2.037, 23.298], [4.236, 5.336, 17.823], [5.627, 5.985, 23.671], [2.054, 8.882, 18.419], [6.355, 1.498, 15.221], [5.694, 7.413, 19.844], [9.167, 7.428, 19.909], [9.17, 8.874, 18.481], [0.374, 8.759, 21.914], [9.131, 3.18, 23.72], [3.878, 8.758, 21.911], [3.892, 7.956, 18.133], [0.348, 10.166, 18.096], [3.882, 6.037, 21.712], [3.723, 1.353, 14.912], [2.086, 4.417, 16.431], [7.372, 8.757, 21.913], [9.123, 9.871, 22.197], [7.376, 6.038, 21.712], [9.124, 0.737, 23.67], [2.232, 4.911, 19.942], [0.382, 6.313, 19.598], [5.626, 9.875, 22.2], [7.382, 3.508, 21.904], [2.127, 3.178, 23.714], [0.338, 1.025, 19.582], [3.806, 2.707, 18.125], [5.702, 3.666, 18.363], [5.606, 2.176, 19.797], [0.378, 6.039, 21.711], [5.631, 4.625, 22.189], [5.627, 0.74, 23.676], [0.375, 7.282, 23.3], [9.103, 2.167, 19.891], [3.876, 7.283, 23.3], [7.495, 10.175, 18.155], [9.122, 8.426, 23.725], [5.599, 4.893, 20.02], [9.086, 3.615, 18.476], [2.127, 7.428, 19.846], [7.42, 6.271, 19.594], [0.376, 2.035, 23.294], [2.126, 5.983, 23.667], [3.88, 3.507, 21.902], [2.126, 0.736, 23.667], [0.374, 0.788, 21.711], [0.902, 3.545, 14.37], [7.351, 1.061, 19.585], [7.373, 7.282, 23.301], [9.081, 4.878, 20.09], [1.942, 3.601, 18.408], [2.126, 9.87, 22.195], [5.836, 8.841, 18.361], [3.937, 6.402, 19.574], [3.608, -0.024, 17.81], [0.31, 2.435, 18.04], [2.159, 10.122, 20.019], [0.382, 7.691, 18.032], [3.884, 0.788, 21.713], [2.126, 8.426, 23.723], [3.836, 1.131, 19.553], [4.651, 9.225, 13.965], [7.374, 0.788, 21.714], [0.378, 3.508, 21.9], [5.623, 8.429, 23.729], [2.13, 4.622, 22.189], [9.127, 5.985, 23.669], [5.629, 3.182, 23.715], [0.246, 4.903, 18.211], [9.162, 10.129, 20.08], [4.609, 0.048, 11.305], [9.607, 7.184, 10.854], [3.961, 3.705, 14.122], [5.022, 2.588, 14.984], [10.082, 5.443, 15.513], [6.191, 6.183, 12.23], [5.447, 3.788, 16.188], [10.056, 2.41, 13.904], [2.453, 2.126, 13.248], [3.963, 5.221, 15.797], [7.985, 10.017, 15.136], [6.768, 8.548, 14.476], [3.197, 7.752, 13.891], [10.476, 9.226, 12.45], [7.906, 7.101, 15.23], [7.487, 7.685, 18.078], [4.703, 6.734, 14.776], [2.858, 7.816, 11.887], [4.006, 10.016, 15.827], [2.52, 8.79, 15.504], [9.077, 2.144, 15.396], [2.062, 2.143, 19.866]]}, "run_times": ["melt and quench of 2 cells with the learned potential PET-MAD, 64 runs (168 atoms): 2,061 to 4,903 s each on 4 vCPUs (AMD EPYC, Intel Xeon).", "r²SCAN relaxation, 128 runs (168 atoms): 101 to 600 s each on 16 vCPUs (AMD EPYC, Intel Xeon).", "HSE06 single point, 4 runs (168 atoms): 434 to 776 s each on 16 vCPUs (AMD EPYC, Intel Xeon)."]}